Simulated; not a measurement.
{"formula": "CsBiMgTe3", "space_group": "P2_1/m", "property": "orbital make-up of the electronic states", "method": {"name": "r²SCAN+rVV10, with Löwdin's projections of the states", "program": "our DFT code", "known_error": "In our tests on 61 crystals, our DFT code and VASP agreed within 0.05 eV on a centre and 1 point on a share nine times in ten, but another choice of orbitals often changes a share by 10 to 60% of itself, and typically moves a centre by 0.1 eV, or by 0.3 for an early metal's d and 0.7 for a metal's p."}, "notes": ["Our DFT code projects the states on free atoms' orbitals, made orthogonal by Löwdin's method, and our own script averages over energy, so counts and shares are approximate.", "A shell's centre is the mean energy of the middle 80% of its filled states, over all its element's atoms, and its marks are the means around their 10% and 90% points. Its count includes its share of the bonds, so a formally empty shell has one too.", "Energies are from the valence-band top, and states are counted down to −17 eV. A shell may have gaps between its marks, so its centre is a mean and needn't be a level. Weight in a distant band can pull a mark far out, and the centre too.", "The shares of the highest filled and the lowest empty state are means over any states that are degenerate with them. Those within 0.3 eV can differ, since a flatter band nearby can outweigh that state.", "The rest of the states lies in shells that aren't named, such as most elements' outer s, or in no orbital, as between the atoms. Most metals' empty p shells aren't projected on, so their neighbours' counts and shares take in part of that weight.", "The empty d shell of Cs isn't projected on, so the other atoms' shares take in part of that weight.", "These states are calculated without spin–orbit coupling, which would split Bi 6p, Cs 5p and Te 5p.", "The remaining notes are on the crystal's structure and ground state.", "Without spin–orbit coupling, the gap in r²SCAN+rVV10 of a compound of Pb, Bi or Po can be far wider than the real one, as it is in PbTe and Bi₂Te₃.", "With spin–orbit coupling a gap in r²SCAN+rVV10 is usually too narrow, so it needn't be nearer the real one than the gap without."], "values": {"filled_shells": {"Cs 5p": {"electrons_per_atom": 6.0, "centre_eV": -8.29, "lower_mark_eV": -8.5, "upper_mark_eV": -8.1}, "Bi 6s": {"electrons_per_atom": 2.0, "centre_eV": -10.2, "lower_mark_eV": -12.2, "upper_mark_eV": -3.9}, "Bi 6p": {"electrons_per_atom": 2.5, "centre_eV": null, "lower_mark_eV": null, "upper_mark_eV": -1.5}, "Te 5s": {"electrons_per_atom": 1.9, "centre_eV": -10.03, "lower_mark_eV": -11.2, "upper_mark_eV": -7.7}, "Te 5p": {"electrons_per_atom": 4.9, "centre_eV": -1.46, "lower_mark_eV": -3.3, "upper_mark_eV": -0.4}}, "shares_within_0.3_eV_of_the_valence_band_top_percent": {"Te 5p": 88, "Bi 6s": 8, "Bi 6p": 1, "the rest": 3}, "shares_within_0.3_eV_of_the_conduction_band_bottom_percent": {"Bi 6p": 58, "Te 5p": 23, "Te 5s": 9, "the rest": 10}, "shares_of_the_highest_filled_state_percent": {"Te 5p": 88, "Bi 6s": 8, "Bi 6p": 1, "the rest": 3}, "shares_of_the_lowest_empty_state_percent": {"Bi 6p": 61, "Te 5p": 16, "Te 5s": 11, "the rest": 12}}, "structure": {"cell": {"a": 10.203, "b": 4.57, "c": 10.89, "beta": 109.55}, "sites": [["Cs", "2e", 0.214, 0.25, 0.2498], ["Bi", "2e", 0.6702, 0.25, 0.1234], ["Mg", "2e", 0.0856, 0.25, 0.6136], ["Te", "2e", 0.1171, 0.25, 0.877], ["Te", "2e", 0.5282, 0.25, 0.8373], ["Te", "2e", 0.7981, 0.25, 0.4602]], "relaxed_in": "r²SCAN+rVV10", "starting_structure": "a calculated one from the Alexandria database"}, "ground_state": {"method": "r²SCAN+rVV10", "program": "our DFT code", "energy_above_hull_meV_per_atom": 13, "magnetic_order": "none"}, "notes_on_the_results": {"notes": ["Part of Bi 6p lies far down, among the s bands, which pull its lower mark down to −8.3 eV, and can pull its centre too, which comes out at −3.06 eV, so neither is given as a value.", "The highest energy at which Cs 5p holds most of the states is −7.97 eV, with no empty range between that and the next filled states."]}, "run_times": {"this_property": ["Our DFT code, r²SCAN+rVV10 single point with density of states (12 atoms, 54 k-points, 432-point k-mesh for the density of states): 89 s on 16 vCPUs (Intel Xeon)."]}}